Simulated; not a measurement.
{"formula": "NbNi4Ru", "space_group": "F-43m", "property": "Mössbauer parameters", "of": {"nucleus": "99Ru"}, "method": {"name": "r²SCAN", "program": "dft", "known_error": "In our tests its isomer shifts missed 11 measured ones by 0.06 mm/s on average, of a range of 1.9."}, "notes": ["The parameters are for atoms at rest. Velocities are for the γ ray of 89.4 keV.", "The hyperfine field rests on the calculated magnetic order, leaves out its orbital and dipolar parts, which can be as large, and isn't given as a value. In our tests on two oxides, with parallel spins, it was 0.9 and 2.9 times the measured one.", "The isomer shift is against Ru metal, from the density at the nucleus by a straight line that is fitted to the measured shifts of 11 sites. Four of those are complex ions, which we calculated in salts of our own choice.", "The remaining notes are on the crystal's structure and ground state.", "r²SCAN can give a metal moments that are too large, or that the real one lacks, and can choose the wrong order."], "caution": "The crystal's structure or ground state is in some doubt; see the notes after the results.", "values": {"sites": {"Ru": {"isomer_shift_mm_per_s": -0.16, "quadrupole_coupling_mm_per_s": 0, "contact_hyperfine_field_T": null}}}, "structure": {"cell": {"a": 6.609}, "sites": [["Nb", "4a", 0, 0, 0], ["Ni", "16e", 0.6242, 0.6242, 0.6242], ["Ru", "4c", 0.25, 0.25, 0.25]], "relaxed_in": "r²SCAN", "starting_structure": "a calculated one from the Alexandria database"}, "ground_state": {"method": "r²SCAN", "program": "dft", "energy_above_hull_meV_per_atom": 27, "magnetic_order": "ferromagnetic"}, "notes_on_the_results": {"notes": ["At Ru the calculation gives a contact hyperfine field of −11.1 T, counted as positive along the crystal's net spin moment.", "By Löwdin's projections, Ru's d orbitals hold 7.40 electrons. These counts move charge from anions to cations, so they compare only between sites with like neighbours, and to about 0.03 electron.", "The remaining notes are on the crystal's structure and ground state.", "The ground state leaves out spin–orbit coupling, which is strong on Ru, and can change or remove the moments, and with them the order and any gap."]}, "run_times": {"this_property": ["r²SCAN single point with electric field gradients (6 atoms, 5,488 k-points, spin-polarised): 39 s on 16 vCPUs (AMD EPYC).", "r²SCAN single point with electric field gradients (6 atoms, 14×14×14 k-mesh, spin-polarised): 83 s on 4 vCPUs (AMD EPYC).", "r²SCAN single point (6 atoms, 12×12×12 k-mesh, spin-polarised): 67 s on 4 vCPUs (AMD EPYC).", "Together these used 20 vCPU-minutes."]}}